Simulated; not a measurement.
{"material": "A free film of monoclinic (P2₁/c) ZrO2 with (001) faces, 6 layers of cations thick, in a 2×1 cell, at its crystal's own lattice, bare, doped with 1 × (2 Nd for Zr and 1 O vacancy) in the cell", "series": ["A free film of ZrO2, 6 layers of cations thick, with 4 in each, at its crystal's own lattice, doped with 1 × (2 Nd for Zr and 1 O vacancy) in the cell. What changes is the phase and its face.", "A free film of monoclinic (P2₁/c) ZrO2 with (001) faces, 6 layers of cations thick, in a 2×1 cell, at its crystal's own lattice, bare, doped with 1 × (a dopant's neutral group) in the cell. What changes is the dopant.", "A free film of a compound in the phase monoclinic (P2₁/c) with (001) faces, 6 layers of cations thick, in a 2×1 cell, at its crystal's own lattice, bare, doped with 1 × (2 Nd for the host's cation and 1 O vacancy) in the cell. What changes is the compound."], "method": "Plane-wave PAW DFT in VASP 6.6.1, with static nuclei and a 600 eV cutoff, on a neutral periodic film of Zr22Nd2O47 with 14 Å of vacuum and a dipole correction. It was cut from the crystal's r²SCAN+rVV10 structure (indexed on a cell of 5.130, 5.234 and 5.291 Å at 90.0°, 99.1° and 90.0°), with a face of 10.259 × 5.234 Å at 90.0°. The 4f shell of Nd is held in the core. Energies are on a 1×2 k-mesh that is shifted off Γ. Levels are on a 1×2 one with Γ, which can miss a band's edge, and so are HSE06's energies, as differences from r²SCAN+rVV10's. One-shot HSE06 is HSE06's energy and levels on r²SCAN+rVV10's orbitals, without self-consistency. There is no vibrational energy, substrate or electrode. The cell has 24 cation sites, 4 in each layer, so the dopants aren't dilute. At each depth the learned potential PET-MAD, with an electrostatic term of ours, searched their sites and surroundings, from the undoped film's r²SCAN+rVV10 structure. The dopants stay in the named layers of cations, or for an anion beside them, and anything that only balances their charge may lie about a layer further. The middle is only 2 layers under a face's, so it isn't the bulk. It is both central layers, which dopants may share, so the sign of the vacuum's step there can depend on which the search took. r²SCAN+rVV10 relaxed the lowest few, with every atom free and steps from PET-MAD, and the other functionals' values are single points on the lowest that keeps the phase, or failing that the lowest. For the solution energy the undoped film takes up 2 cations of hexagonal Nd2O3 and gives off 2 cations of monoclinic ZrO2. By our own mark, a doped film keeps its phase if the bonds of the half of its cations that lie furthest from the dopants are, as vectors, within 0.16 Å of the undoped film's on average.", "known_errors": ["r²SCAN+rVV10's segregation energies, against 4 estimated from annealed surfaces (Y in ZrO2 and Al2O3, Ca in MgO and Mg in Al2O3): 143% off on average (our mark is 50%), and 3 are too large in size; 4 of 4 have the right sign. This missed our marks. Their trends across dopants, and the solution energies, are unchecked.", "The crystals' ionisation energies in HSE06, one-shot or self-consistent, against 9 from photoemission on oxides and GaN: 7% off on average (our mark is 10%), and 3 are too large in size; the changes between them are 71% off (mark 50%), and 24 of 27 go the right way. This missed our marks.", "A search with twice the effort, from another seed, found a lower form, by over 0.05 eV a cell, in 3 of 35 of the dopants' depths that keep their phase. The largest gain was 1.05 eV a cell, or 70% of their mean solution energy.", "In PBEsol, Quantum ESPRESSO's energies for each area differ from VASP's by 1.1% on average, in 82 of our bare films.", "On average over the 319 of our bare ZrO2 films that had both, one-shot HSE06 differs from self-consistent HSE06 by 0.2% in the energy for each area, +0.05 eV (+0.6%) in the ionisation energy and +0.12 eV (+2.4%) in the gap.", "A dopant's own empty level may be further off. One-shot gaps are wider than self-consistent ones by 10% in TiO2, 32% in CeO2, and within 5% of them in our other compounds that had both.", "A doped film often has several nearly tied forms, and which is lowest can change the vacuum's step by 1 eV, or as much as its whole size."], "doubts": ["Some of these results are doubtful; see the notes after them."], "thickness_at_the_crystal's_density_nm": 1.57, "segregation_energy_eV_per_Nd": {"about": "The film's energy with the dopants there, over that with them in its middle.", "in the top layer": {"r²SCAN+rVV10": -0.664, "r²SCAN": -0.665, "PBEsol": -0.64, "LDA": -0.709, "one-shot HSE06": -0.697, "methods_agree_on_the_sign": "yes"}, "in the second layer": {"r²SCAN+rVV10": -0.514, "r²SCAN": -0.557, "PBEsol": -0.558, "LDA": -0.522, "one-shot HSE06": -0.64, "methods_agree_on_the_sign": "yes"}}, "about_the_edges": "Against the vacuum beside each face. The film's own edges are its last filled and first empty levels, wherever in the film they lie.", "the_undoped_film's_own_edges_eV": {"r²SCAN+rVV10": {"top": {"ionisation_energy": 8.11, "electron_affinity": 3.84}, "bottom": {"ionisation_energy": 8.11, "electron_affinity": 3.84}, "gap": 4.27}, "one-shot HSE06": {"top": {"ionisation_energy": 8.86, "electron_affinity": 3.36}, "bottom": {"ionisation_energy": 8.87, "electron_affinity": 3.37}, "gap": 5.5}}, "about_the_sites": "Coordinations are Hoppe's effective ones, with their weighted bond lengths, and charges are Bader's. A vacancy's place is the undoped film's O site that is left over when the others are paired with the doped film's anions. Those often move so that two or more sites share the vacancy, and another of them, a few Å away, could then as well have been given.", "with_the_dopants": {"in the top layer": {"search": "PET-MAD relaxed 805 starts, of which 0 left the phase, and r²SCAN+rVV10 relaxed 3. Of PET-MAD's starts, 9 came from the forms that like dopants or hosts take. The others ended +0.16 and +0.16 eV from this one.", "r²SCAN+rVV10_change_in_the_bonds_far_from_them_A": 0.05, "that_change_in_each_layer_from_the_top_A": [1.17, 0.33, 0.15, 0.08, 0.04, 0.03], "solution_energy_eV_per_Nd": {"r²SCAN+rVV10": -0.377, "r²SCAN": -0.339, "PBEsol": -0.346, "LDA": -0.485, "one-shot HSE06": -0.348, "methods_agree_on_the_sign": "yes"}, "change_from_the_undoped_film_in_the_top's_vacuum_over_the_bottom's_eV": {"r²SCAN": -1.91, "PBEsol": -1.8, "LDA": -1.8}, "the_film's_own_edges_eV": {"r²SCAN+rVV10": {"top": {"ionisation_energy": 6.19, "electron_affinity": 1.92}, "bottom": {"ionisation_energy": 8.09, "electron_affinity": 3.83}, "gap": 4.26}, "one-shot HSE06": {"top": {"ionisation_energy": 6.94, "electron_affinity": 1.61}, "bottom": {"ionisation_energy": 8.84, "electron_affinity": 3.52}, "gap": 5.32}}, "r²SCAN+rVV10_sites": [{"what": "Nd", "depth_under_the_top_layer_A": -0.18, "coordination": 4.7, "bond_A": 2.341, "bader_charge_e": 2.17}, {"what": "Nd", "depth_under_the_top_layer_A": -0.49, "distances_to_those_before_A": [4.6], "coordination": 4.6, "bond_A": 2.319, "bader_charge_e": 2.15}, {"what": "O vacancy", "depth_under_the_top_layer_A": -1.06, "distances_to_those_before_A": [2.27, 4.54]}]}, "in the second layer": {"search": "PET-MAD relaxed 841 starts, of which 63 left the phase, and r²SCAN+rVV10 relaxed 1. Of PET-MAD's starts, 31 came from the forms that like dopants or hosts take.", "r²SCAN+rVV10_change_in_the_bonds_far_from_them_A": 0.02, "that_change_in_each_layer_from_the_top_A": [0.74, 0.49, 0.11, 0.04, 0.01, 0.01], "solution_energy_eV_per_Nd": {"r²SCAN+rVV10": -0.227, "r²SCAN": -0.231, "PBEsol": -0.264, "LDA": -0.298, "one-shot HSE06": -0.291, "methods_agree_on_the_sign": "yes"}, "change_from_the_undoped_film_in_the_top's_vacuum_over_the_bottom's_eV": {"PBEsol": -0.46, "LDA": -0.46}, "the_film's_own_edges_eV": {"r²SCAN+rVV10": {"top": {"ionisation_energy": 7.61, "electron_affinity": 3.42}, "bottom": {"ionisation_energy": 8.12, "electron_affinity": 3.94}, "gap": 4.18}, "one-shot HSE06": {"top": {"ionisation_energy": 8.36, "electron_affinity": 3.02}, "bottom": {"ionisation_energy": 8.87, "electron_affinity": 3.53}, "gap": 5.34}}, "r²SCAN+rVV10_sites": [{"what": "Nd", "depth_under_the_top_layer_A": 2.49, "coordination": 6.9, "bond_A": 2.421, "bader_charge_e": 2.22}, {"what": "Nd", "depth_under_the_top_layer_A": 2.43, "distances_to_those_before_A": [4.71], "coordination": 5.8, "bond_A": 2.36, "bader_charge_e": 2.16}, {"what": "O vacancy", "depth_under_the_top_layer_A": 1.49, "distances_to_those_before_A": [3.73, 1.99]}]}, "in the middle": {"search": "PET-MAD relaxed 829 starts, of which 459 left the phase, and r²SCAN+rVV10 relaxed 4. Of PET-MAD's starts, 31 came from the forms that like dopants or hosts take. The others ended -0.23 (out of the phase), +0.00 and +0.06 eV from this one.", "r²SCAN+rVV10_change_in_the_bonds_far_from_them_A": 0.15, "that_change_in_each_layer_from_the_top_A": [0.05, 0.1, 0.2, 0.59, 0.53, 0.32], "solution_energy_eV_per_Nd": {"r²SCAN+rVV10": 0.287, "r²SCAN": 0.326, "PBEsol": 0.294, "LDA": 0.224, "one-shot HSE06": 0.349, "methods_agree_on_the_sign": "yes"}, "the_film's_own_edges_eV": {"r²SCAN+rVV10": {"top": {"ionisation_energy": 8.13, "electron_affinity": 4.49}, "bottom": {"ionisation_energy": 7.57, "electron_affinity": 3.93}, "gap": 3.64}, "one-shot HSE06": {"top": {"ionisation_energy": 8.89, "electron_affinity": 4.06}, "bottom": {"ionisation_energy": 8.32, "electron_affinity": 3.5}, "gap": 4.83}}, "r²SCAN+rVV10_sites": [{"what": "Nd", "depth_under_the_top_layer_A": 7.83, "coordination": 7.3, "bond_A": 2.409, "bader_charge_e": 2.18}, {"what": "Nd", "depth_under_the_top_layer_A": 8.01, "distances_to_those_before_A": [4.9], "coordination": 6.9, "bond_A": 2.406, "bader_charge_e": 2.17}, {"what": "O vacancy", "depth_under_the_top_layer_A": 9.25, "distances_to_those_before_A": [4.22, 2.19]}]}}, "r²SCAN+rVV10_structure_with_the_dopants_in_the_top_layer": {"cell_A": [[10.259, 0.0, 0.0], [0.0, 5.234, 0.0], [0.0, 0.0, 29.5]], "fractional_positions": {"O": "0.1803 0.5949 0.7633; 0.6402 0.2303 0.7540; 0.0407 0.1034 0.7389; 0.8926 0.5889 0.7117; 0.4223 0.6600 0.7063; 0.2323 0.2432 0.6788; 0.1826 0.7456 0.6717; 0.6893 0.7507 0.6713; 0.7349 0.2397 0.6695; 0.4918 0.2714 0.6546; 0.0042 0.3254 0.6459; 0.9523 0.8368 0.6168; 0.4635 0.7904 0.6118; 0.2779 0.2501 0.5909; 0.7773 0.2529 0.5863; 0.2293 0.7354 0.5836; 0.7312 0.7377 0.5806; 0.5420 0.1801 0.5621; 0.0524 0.1558 0.5594; 0.0003 0.6606 0.5244; 0.5063 0.6820 0.5206; 0.3187 0.2316 0.5017; 0.8187 0.2304 0.5001; 0.2725 0.7432 0.4940; 0.7756 0.7438 0.4909; 0.5849 0.2936 0.4728; 0.0886 0.3056 0.4724; 0.0486 0.7972 0.4307; 0.5575 0.7812 0.4288; 0.3600 0.2390 0.4132; 0.8580 0.2483 0.4127; 0.3167 0.7307 0.4056; 0.8194 0.7415 0.4003; 0.1228 0.1887 0.3847; 0.6212 0.2094 0.3834; 0.1194 0.7230 0.3352; 0.6177 0.7700 0.3316; 0.8904 0.2460 0.3272; 0.3767 0.1732 0.3249; 0.3783 0.6841 0.3209; 0.8738 0.7521 0.3101; 0.1609 0.2789 0.2924; 0.6533 0.3260 0.2906; 0.1002 0.7774 0.2448; 0.3897 0.8249 0.2394; 0.6688 0.8200 0.2386; 0.9006 0.2767 0.2367", "Nd": "0.2718 0.9405 0.7371; 0.8259 0.0122 0.7268", "Zr": "0.0776 0.4528 0.7135; 0.5889 0.4540 0.7046; 0.3353 0.5301 0.6409; 0.8414 0.5307 0.6359; 0.1256 0.0375 0.6251; 0.6246 0.0261 0.6214; 0.3821 0.9444 0.5497; 0.8857 0.9520 0.5481; 0.1671 0.4457 0.5355; 0.6667 0.4469 0.5332; 0.4262 0.5315 0.4595; 0.9276 0.5277 0.4585; 0.2078 0.0300 0.4461; 0.7099 0.0354 0.4442; 0.4680 0.9449 0.3703; 0.9729 0.9486 0.3679; 0.2549 0.4312 0.3561; 0.7417 0.4680 0.3549; 0.2480 0.9217 0.2807; 0.0084 0.5039 0.2761; 0.5343 0.6376 0.2716; 0.7849 0.0568 0.2712"}}, "notes_on_the_results": {"doubts": ["With the host's own atoms put back, the film with the dopants in the top layer relaxes in PET-MAD to 0.46 eV over the undoped film, so its values probably include a lasting rearrangement of the host.", "With the host's own atoms put back, the film with the dopants in the second layer relaxes in PET-MAD to 0.87 eV over the undoped film, so its values probably include a lasting rearrangement of the host.", "The film with the dopants in the middle is only metastable. Another, in which the bonds far from them change by 0.29 Å, lies 0.23 eV a cell lower in r²SCAN+rVV10. No barrier towards the lower film was calculated, so this one may only rest on a shoulder on the way there.", "With the dopants in the middle, the bonds of a face's layer change by 0.32 Å, though the film passes our mark, so the values that count from it include that rearrangement.", "The undoped film may have such a lower form too, whether or not its own record has found one, so this doesn't show that the dopants cause it."]}, "run_times": ["a crystal's r²SCAN+rVV10 relaxation in VASP, with steps from PET-MAD, 10 runs (12 to 24 atoms): 274 to 1,537 s each on 16 vCPUs (AMD EPYC, Intel Xeon).", "a search of the faces with the learned potential PET-MAD, 4 runs (36 to 72 atoms): 185 to 308 s each on 16 vCPUs (AMD EPYC, Intel Xeon).", "a film's r²SCAN+rVV10 relaxation in VASP, with steps from PET-MAD, 13 runs (36 to 72 atoms): 556 to 2,257 s each on 16 vCPUs (AMD EPYC, Intel Xeon).", "a crystal's r²SCAN+rVV10 relaxation in VASP, with steps from PET-MAD, 3 runs (5 to 12 atoms): 235 to 446 s each on 8 vCPUs (AMD EPYC, Intel Xeon).", "a search of the dopants' sites with the learned potential PET-MAD, 12 runs (71 atoms): 246 to 469 s each on 32 vCPUs (AMD EPYC, Intel Xeon).", "a search of the dopants' sites with the learned potential PET-MAD, 14 runs (71 atoms): 25 to 149 s each on 8 vCPUs (AMD EPYC, Intel Xeon).", "a film's single points in VASP, in r²SCAN+rVV10, r²SCAN, PBEsol and the LDA, with Bader's charges by critic2, 4 runs (71 to 72 atoms): 1,791 to 2,049 s each on 16 vCPUs (AMD EPYC, Intel Xeon).", "a film's one-shot HSE06 single point in VASP, after one in r²SCAN+rVV10, 4 runs (71 to 72 atoms): 893 to 1,255 s each on 16 vCPUs (AMD EPYC, Intel Xeon).", "a crystal's single points in VASP, in r²SCAN+rVV10, r²SCAN, PBEsol and the LDA, with Bader's charges by critic2, 2 runs (5 to 24 atoms): 89 to 558 s each on 8 vCPUs (AMD EPYC).", "a crystal's one-shot HSE06 single point in VASP, after one in r²SCAN+rVV10 (24 atoms): 138 s on 16 vCPUs (AMD EPYC).", "a crystal's one-shot HSE06 single point in VASP, after one in r²SCAN+rVV10, 2 runs (5 to 12 atoms): 54 to 197 s each on 8 vCPUs (AMD EPYC).", "a crystal's single points in VASP, in r²SCAN+rVV10, r²SCAN, PBEsol and the LDA, with Bader's charges by critic2 (12 atoms): 179 s on 16 vCPUs (AMD EPYC)."]}